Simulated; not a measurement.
{"formula": "K3Bi5(PO4)6", "space_group": "C2/c", "property": "Bader charges", "method": {"name": "r²SCAN, with Bader's analysis of the density", "program": "our DFT code", "known_error": "In our tests on over 100 crystals, our DFT code's and VASP's mean charges of an element differed by 0.01 e in the median, and by about 0.3 e at most, in perchlorates, where our DFT code's match a calculation with all the electrons."}, "notes": ["Sites are numbered by element in the order of the structure's list, and are given only where an element's atoms differ by 0.05 e or more.", "A Bader charge is not an oxidation state: in a salt it's usually smaller, and in an alloy it also counts how the atoms share the space.", "Our own script averages the atoms' charges, and gives any maximum of the density on a bond between two like atoms of a non-metal or metalloid to those atoms.", "The values leave out spin–orbit coupling.", "The remaining notes are on the crystal's structure and ground state.", "With spin–orbit coupling a gap in r²SCAN is usually too narrow, so it needn't be nearer the real one than the gap without."], "caution": "The crystal's structure or ground state is in some doubt; see the notes after the results.", "structure": {"cell": {"a": 17.656, "b": 6.976, "c": 18.73, "beta": 113.51}, "sites": [["K", "4e", 0, 0.1914, 0.25], ["K", "8f", 0.0772, 0.0964, 0.0708], ["Bi", "4e", 0, 0.6492, 0.25], ["Bi", "8f", 0.1367, 0.4016, 0.4723], ["Bi", "8f", 0.2249, 0.1066, 0.7961], ["P", "8f", 0.0712, 0.4186, 0.6172], ["P", "8f", 0.1289, 0.0849, 0.9083], ["P", "8f", 0.2166, 0.3984, 0.3496], ["O", "8f", 0.0015, 0.4492, 0.1179], ["O", "8f", 0.0533, 0.3107, 0.541], ["O", "8f", 0.0799, 0.1206, 0.8176], ["O", "8f", 0.0889, 0.2746, 0.685], ["O", "8f", 0.0927, 0.1046, 0.4231], ["O", "8f", 0.1168, 0.2443, 0.9571], ["O", "8f", 0.1285, 0.4542, 0.3402], ["O", "8f", 0.1463, 0.4483, 0.1296], ["O", "8f", 0.2112, 0.2369, 0.2909], ["O", "8f", 0.219, 0.0681, 0.9152], ["O", "8f", 0.2368, 0.1582, 0.5654], ["O", "8f", 0.2401, 0.0667, 0.1735]], "relaxed_in": "r²SCAN", "starting_structure": "a calculated one from the Materials Project"}, "values": {"mean_charges_e": {"K": 0.89, "Bi": 2.15, "P": 3.86, "O": -1.52}, "charges_of_unlike_sites_e": {"Bi1": 2.1, "Bi2": 2.18, "Bi3": 2.13, "O1": -1.53, "O2": -1.53, "O3": -1.5, "O4": -1.53, "O5": -1.52, "O6": -1.55, "O7": -1.53, "O8": -1.51, "O9": -1.53, "O10": -1.5, "O11": -1.54, "O12": -1.52}, "mean_basin_volumes_Å3": {"K": 19.5, "Bi": 17.1, "P": 2.9, "O": 15.2}}, "ground_state": {"method": "r²SCAN", "program": "our DFT code", "energy_above_hull_meV_per_atom": 0, "magnetic_order": "none"}, "notes_on_the_results": {"notes": ["The remaining notes are on the crystal's structure and ground state.", "The ground state's band edges weren't searched for again with spin–orbit coupling, so its gap with that may be too wide.", "Without spin–orbit coupling, a wide gap in r²SCAN of an oxide of Bi is typically within about 10% of the measured edge of absorption."]}, "run_times": {"this_property": ["Our DFT code, r²SCAN single point with Bader charges (76 atoms, 48 k-points): 60 s on 16 vCPUs (AMD EPYC)."]}}